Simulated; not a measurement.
{"formula": "BaCu2Al9", "space_group": "I4_1/amd", "property": "plasma frequency and Fermi velocity", "method": {"name": "r²SCAN", "program": "The DFT code and BoltzTraP2 26.3.1", "known_error": "In our tests on 28 metals, its plasma frequencies missed the measured ones by 13% in the median and were mostly too high, most of all in the magnets Fe and FeSn, at 1.7 and 2.6 times the measured."}, "notes": ["BoltzTraP2 interpolated the bands from 2376 irreducible k-points. The sums over the Fermi surface are at 300 K, without spin–orbit coupling. The plasma frequency is Drude's, unscreened. All electrons are taken to have one mean free path λ, which isn't calculated. Correlations that make electrons heavier are left out."], "structure": {"origin_choice": 2, "cell": {"a": 10.809, "c": 7.215}, "sites": [["Ba", "4a", 0, 0.75, 0.125], ["Cu", "8d", 0, 0, 0.5], ["Al", "4b", 0, 0.25, 0.375], ["Al", "32i", 0.1246, 0.0491, 0.19]], "relaxed_in": "r²SCAN", "starting_structure": "a calculated one from the Alexandria database"}, "values": {"plasma_frequency_eV": 4.43, "rms_fermi_velocity_1e5_m_per_s": 6.24, "resistivity_times_mean_free_path_1e-16_ohm_m2": 16.9, "lowest_plasma_frequency_eV": 3.92, "highest_plasma_frequency_eV": 5.31, "resistivity_times_mean_free_path_along_best_axis_1e-16_ohm_m2": 12.5, "resistivity_times_mean_free_path_along_worst_axis_1e-16_ohm_m2": 20.5}, "ground_state": {"method": "r²SCAN", "program": "dft", "energy_above_hull_meV_per_atom": 64, "magnetic_order": "none"}, "notes_on_the_results": {"notes": ["The plasma frequency is 3.92 eV in the ab plane and 5.31 along c, with a root mean square of 4.43. On their own k-mesh, these sums have 0.34 states per eV and atom at the Fermi level.", "The resistivity times λ is 20.5 × 10⁻¹⁶ Ω m² in the ab plane and 12.5 along c, with a harmonic mean of 16.9."]}, "run_times": {"this_property": ["r²SCAN single point with band energies, 13 runs (24 atoms, 108 k-points): from 12 s (bands at 29 k-points) to 55 s (bands at 792 k-points) on 16 vCPUs (AMD EPYC), summing to 7.1 min.", "BoltzTraP2, band interpolation and Boltzmann transport, 6 runs (24 atoms, 9 bands): from 4 s (60 irreducible k-points) to 43 s (2,376 irreducible k-points) on 4 vCPUs (AMD EPYC), summing to 69 s.", "Together these used 2.0 vCPU-hours."]}}